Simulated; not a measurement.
{"material": "amorphous Hf₄₀Ba₃₄La₂₆ oxide", "nominal_atomic_percent": {"Ba": 13.44, "Hf": 15.81, "La": 10.28, "O": 60.47}, "how_its_cells_were_made": "The learned potential PET-MAD-S 1.6 cooled 6 melts of about 98 atoms (starting temperature 4500 K) at 98 to 99 K/ps, with its pressure corrected to DFT's, to 45% of their starting temperature, and then to 300 K in a few ps. VASP, in r²SCAN+rVV10 without spin, then relaxed each glass's atoms and volume at 0 K. Springs kept the hot anions from pairing. So fast a quench leaves more disorder than a real glass has, and the composition may really crystallise or unmix.", "cell": "Number 5 of 6. One cell's values scatter about the glass's.", "atoms_in_the_cell": {"Ba": 13, "Hf": 15, "La": 10, "O": 58}, "structure": {"method": "A learned potential's quench, last relaxed in r²SCAN+rVV10 by our DFT code.", "cubic_cell_side_angstrom": 11.716, "positions_angstrom": {"Ba": [[1.8, 9.18, 3.35], [9.03, 9.77, 1.87], [5.94, 9.96, 9.18], [2.92, 10.92, 6.49], [9.38, 3.08, 1.37], [6.53, 0.23, 1.24], [8.96, 11.2, 6.04], [1.03, 8.14, 10.38], [6.06, 5.22, 7.45], [10.04, 3.52, 7.57], [8.85, 7.41, 6.89], [8.99, 0.96, 10.29], [7.21, 7.0, 11.19]], "Hf": [[0.52, 8.42, 6.81], [5.58, 0.63, 4.61], [4.91, 7.86, 1.62], [3.61, 10.07, 0.36], [9.56, 9.25, 9.76], [5.96, 9.34, 3.94], [5.74, 3.18, 10.42], [2.43, 1.27, 2.64], [9.87, 5.51, 10.23], [11.02, 5.45, 4.59], [8.11, 3.17, 4.85], [0.1, 2.16, 4.66], [5.77, 1.6, 7.58], [1.45, 4.22, 2.34], [3.27, 7.22, 7.77]], "La": [[0.16, 11.46, 0.58], [3.44, 6.01, 4.5], [11.12, 6.83, 1.41], [3.64, 5.57, 11.46], [5.54, 3.64, 2.48], [3.16, 1.03, 10.15], [7.55, 6.36, 3.57], [0.75, 3.48, 10.51], [0.28, 0.21, 8.37], [2.63, 3.15, 6.76]], "O": [[2.83, 6.45, 9.56], [5.08, 7.79, 7.88], [11.52, 9.14, 1.52], [2.03, 2.88, 3.96], [4.92, 9.93, 2.01], [1.09, 5.17, 0.57], [10.05, 3.45, 10.42], [7.22, 2.96, 6.65], [5.77, 5.11, 10.23], [0.41, 1.21, 10.55], [8.49, 5.71, 8.85], [3.91, 3.16, 11.18], [7.88, 4.15, 3.06], [9.76, 2.03, 4.99], [9.91, 6.68, 3.3], [10.9, 8.43, 8.3], [1.75, 2.4, 8.66], [4.98, 8.51, 11.37], [11.62, 5.38, 9.4], [4.47, 7.84, 3.63], [5.58, 6.0, 1.3], [0.23, 10.16, 6.09], [2.03, 8.85, 8.18], [6.87, 1.96, 3.83], [9.65, 0.37, 1.04], [0.67, 0.63, 3.42], [4.44, 1.36, 2.93], [4.4, 1.69, 5.91], [1.65, 2.4, 1.24], [8.36, 9.61, 8.2], [6.58, 0.18, 6.37], [11.2, 6.98, 5.84], [5.64, 5.05, 4.47], [4.33, 0.24, 8.34], [10.86, 10.61, 10.18], [7.2, 8.26, 5.05], [6.69, 1.63, 9.4], [3.48, 5.44, 6.78], [2.44, 11.18, 1.68], [1.0, 5.98, 3.42], [9.09, 4.96, 5.4], [4.72, 3.14, 8.41], [2.34, 7.8, 5.86], [11.27, 3.75, 3.16], [7.06, 10.98, 3.68], [4.53, 10.58, 4.71], [3.37, 4.75, 2.34], [10.05, 0.94, 7.95], [6.69, 2.78, 0.43], [2.17, 10.57, 10.76], [2.89, 8.11, 1.14], [9.38, 5.53, 0.5], [10.07, 7.57, 10.8], [6.89, 8.26, 2.27], [4.75, 11.49, 11.27], [1.02, 1.34, 6.23], [8.09, 9.76, 11.06], [0.21, 4.0, 5.78]]}}, "density": {"method": "The volume that VASP's r²SCAN+rVV10 gave after the learned potential's quench.", "known_error": "It was 4% from the measured density (root mean square) in 45 oxide glasses and dense films.", "g_per_cm3": 7.0}, "thermal_conductivity": {"method": "Calculated by the harmonic theory of Allen and Feldman, in r²SCAN+rVV10 without spin, by our plane-wave PAW DFT code. That relaxed the cell's atoms again at its volume, to 0.003 eV/Å, and found its force constants by perturbation theory, at 500 eV and Γ. They were interpolated to 4×4×4 wavevectors, with the long-ranged forces of the Born charges. A mode's diffusivity sums its couplings to the others by the heat flux, and we gave that sum's delta function a Gaussian's standard deviation of 0.84 meV, which is four spacings of the lower half of the modes. The modes have Bose–Einstein statistics, and the structure is frozen at every temperature. Anharmonicity, the long free paths of sound waves, any electrons' heat and a film's interfaces are left out.", "known_error": "It usually reads low, and it failed its check on films. For about 55 bulk oxide glasses at room temperature, it gave a median 0.8 of the measured value, and 0.65 to 1.1 for eight in ten. About a quarter of those were measured as diffusivities, which we multiplied by our own heat capacities. For 19 oxide and nitride films the median was 0.8 too, but that range was 0.5 to 1.6, and it predicted the changes between one laboratory's films no better than assuming none. In–Zn and In–Ga–Zn oxides read 0.45 to 0.75, and no oxide of Hf or Zr could be checked. Other temperatures are nearly unchecked, and the cold values can be much lower still, as Si₃N₄'s was at 100 K.", "at_300_k_w_per_m_k": 0.608, "along_x_y_and_z_at_300_k_w_per_m_k": [0.601, 0.618, 0.604], "by_temperature_w_per_m_k": {"100 K": 0.359, "150 K": 0.46, "200 K": 0.53, "250 K": 0.576, "300 K": 0.608, "400 K": 0.645, "500 K": 0.665, "600 K": 0.677}}, "dielectric_response": {"method": "Perturbation theory in r²SCAN+rVV10 by our DFT code, on a shifted 2×2×2 mesh, with the ions' part from the harmonic modes at Γ. One soft mode can dominate that part in a cell.", "known_error": "These weren't themselves checked against measurements. In 356 oxide cells both constants were a median 2% above those of a method in VASP, whose static constant erred by about 25% against measured oxides. That one was 1.6 to 1.8 times too high for five of nine films with much La or Zr, and only 0.4 to 0.6 of the four highest measured constants, those of Nb₂O₅, SrTa₂O₆, LaLuO₃ and a bismuth borate.", "electronic_dielectric_constant": 3.92, "static_dielectric_constant": 22.4, "mean_born_charges_e": {"Ba": 2.74, "Hf": 4.45, "La": 4.05, "O": -2.46}}, "run_times": ["r²SCAN+rVV10 relaxation, perturbation theory with a field and Allen–Feldman sums in our DFT code (96 atoms): 922 s on 16 vCPUs (AMD EPYC)."]}